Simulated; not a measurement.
{"fragment": "CN", "formula": "CN", "face": "RhAl(110)", "about": "Part of a network of reactions for the thermal atomic layer deposition of RhAl on itself. The slab was cut from the crystal at rev-vdW-DF2's lattice (a = 2.990 Å), and is 6.4 Å thick, with its lowest 50% of atoms held and Al and Rh outermost. In rev-vdW-DF2 it had the lowest surface energy of 8 endings of 5 low-index faces that aren't polar, each in its smallest cell, at chemical potentials midway between those of the film's equilibria with its two neighbouring solids. In rev-vdW-DF2's tests of this slab with Cl, CO and an adatom, a finer k-mesh than the energies' moved an energy of adsorption by up to 0.04 eV (2.3%), a wider cell (where the site was the same) by 0.009 eV (0.5%), and more held layers by 0.06 eV (3.7%), where the percentages are of those energies' mean size.", "method": "Plane-wave PAW DFT. rev-vdW-DF2 made the structures and vibrations, from starts that learned potentials proposed, and r²SCAN+rVV10, optB88-vdW and RPBE are single points on those structures. optB88-vdW is close kin to rev-vdW-DF2, so their agreement shows little, and RPBE has no dispersion, so it binds large fragments too weakly. A star marks what is adsorbed. Each fragment is alone in its cell on a clean face, where a film that grows is crowded and rough. Energies are electronic, with no zero-point energy unless they say so. The slab is Al32Rh32, with its lowest 32 atoms held, in a cell of 1.01 nm² by 22.5 Å, with a dipole correction. Its k-mesh is 2×2 shifted for structures and 3×3 for energies, which are extrapolated from a Gaussian smearing of 0.2 eV. Each energy had a search for lower electronic states. rev-vdW-DF2's also tested for a magnet, and the other methods have spin only where it found one. Free molecules and solids were relaxed in rev-vdW-DF2 too, in cells and meshes of their own, and each method has one cutoff for them and the slab. Atoms count as bonded within 1.22 times the sum of their covalent radii plus 0.1 Å, and hollows of different stacking aren't told apart. Wavenumbers are with the slab held still, so by the reduced mass the stretch of a bond to one of its atoms is too low, by up to about half where that atom is much the lighter.", "search": "The learned potential PET-MAD relaxed 40 starts, which were made by docking it at random sites. It then tried 16 changes to the lowest. Another learned potential relaxed 48 more starts. DFT relaxed 5 of the proposed structures.", "known_errors": ["Against 9 binding energies of H, O and small molecules on Ru, Rh and Ir, derived from measurements, the mean absolute error was 0.33 eV (29% of the mean size) in rev-vdW-DF2, 0.49 (43%) in r²SCAN+rVV10, 0.33 (29%) in optB88-vdW and 0.29 (25%) in RPBE. In rev-vdW-DF2, all of them were too strong. RPBE's error is mostly that of NH₃ and two alkanes, which it binds too weakly or not at all. In rev-vdW-DF2, 7 differences between them of over 0.2 eV (0.61 on average) were 25% off, and 100% had the right sign. So rev-vdW-DF2 missed our pass mark (0.2 eV and 25%, with differences under 50% off and 85% right in sign). Trends between faces are barely tested. No measured case had a halogen, a precursor or a large ligand, or was on Mo or a compound.", "A random 75 early fragments were searched again, about three times as hard and from another seed. In rev-vdW-DF2 that found a state over 0.1 eV lower (3% of a mean formation energy) in 6 of them, by at most 0.8 eV. The larger ones among them had had about 50 to 65 starts on PET-MAD, where later ones have 112."], "formation_energy_eV": {"reaction": "CH4(g) + NH3(g) → CN* + 3.5 H2(g)", "rev-vdW-DF2": 2.22, "r²SCAN+rVV10": 2.41, "optB88-vdW": 2.15, "RPBE": 2.75, "range": "0.60 eV, 25% of their mean size (0.26 eV without RPBE)", "signs": "agree"}, "in_rev-vdW-DF2": {"bonded": "C to 1 Al and 2 Rh; N to 1 Al", "bonds_to_the_slab_Å": {"C1–Rh(s)": [1.96, 2.52], "C1–Al(s)": [2.25], "N2–Al(s)": [2.17]}, "own_bonds_Å": {"C1–N2": 1.21}, "bader_charge_e": -0.88, "bader_charges_e": {"C1": 0.5, "N2": -1.37}, "work_function_eV": {"clean": 5.05, "with_it": 5.27}, "d_band_centre_of_the_bonded_atoms_when_clean_eV": -1.61, "largest_move_of_a_slab_atom_Å": 0.18, "wavenumbers_cm-1": "90 193 253 329 437 1815", "poses_and_their_eV_above_it_on_the_structures_mesh": [["C to 1 Al and 2 Rh; N to 1 Al", 0.0], ["C to 1 Al and 2 Rh; N to 1 Al and 2 Rh", 0.1]], "structure_Å": "C1 0.00 0.00 1.43; N2 0.07 -1.10 1.93; Al(s) 1.18 -1.37 0.10; Rh(s) 0.10 1.21 -0.11; Rh(s) -1.55 -1.19 -0.15"}, "run_times": ["a search for a fragment's poses with the learned potential PET-MAD (66 atoms): 80 s on 16 vCPUs (AMD EPYC).", "relaxations with a learned potential, and not DFT (66 atoms): 3 s on one shared H100.", "rev-vdW-DF2 relaxation of a slab, 6 runs (64 to 66 atoms): 21 to 303 s each on 16 vCPUs (AMD EPYC, Intel Xeon).", "rev-vdW-DF2 single point on a slab, with a search for lower electronic states, 3 runs (64 to 66 atoms): 12 to 226 s each on 16 vCPUs (AMD EPYC, Intel Xeon).", "r²SCAN+rVV10 single point on a slab, with a search for lower electronic states, 2 runs (64 to 66 atoms): 55 to 108 s each on 16 vCPUs (AMD EPYC).", "optB88-vdW single point on a slab, with a search for lower electronic states, 2 runs (64 to 66 atoms): 19 to 39 s each on 16 vCPUs (AMD EPYC, Intel Xeon).", "RPBE single point on a slab, with a search for lower electronic states, 2 runs (64 to 66 atoms): 16 to 19 s each on 16 vCPUs (AMD EPYC).", "rev-vdW-DF2 force constants of an adsorbate by finite differences in the DFT code (66 atoms): 155 s on 16 vCPUs (Intel Xeon)."]}